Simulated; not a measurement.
{"formula": "Li4InAsO6", "space_group": "C2", "property": "point defect", "of": {"defect": "Mg on In's site"}, "method": {"name": "r²SCAN supercell at one k-point, searched from several starting structures in PBEsol, relaxed in VASP, given its energies by single points in our DFT code, corrected for its size, and set against HSE06's band edges", "program": "VASP 6.6.1 for the supercells' structures, with our DFT code for their energies, our DFT code for the band edges and the permittivity, and pydefect 0.10.1 for the correction", "known_error": "Twenty-four acceptors' levels were 0.26 eV from measured ones on average, and mostly too deep, and localised holes were up to 0.8 eV too deep; formation energies were 0.5 eV off for Schottky and Frenkel pairs, nearly all in halides, and a like calculation of neutral oxygen vacancies was 0.8 eV off. All those tests but the oxygen vacancies' had VASP's energies for the supercells, and not our DFT code's. The cells weren't relaxed again in our DFT code, which would usually change the energies only slightly. A capture's relaxation and emission peak are more sensitive to that."}, "notes": ["Charges from +1 to −1 were calculated, in a supercell of 96 atoms whose images lie 10.2 Å apart. There, at one mean-value k-point, away from Γ, VASP relaxed nine defect structures with PBEsol, and then, with r²SCAN, the best at each charge that the defect held. A relaxation stops, often at its first step in the second functional, once it is predicted to gain under 4 meV more in the first or 8 meV in the second, and that gain is counted. One that runs out of steps may have up to 50 meV left. The size correction (after Kumagai and Oba) uses a static permittivity of 12.1 to 18.3 by axis.", "The remaining notes are on the crystal's structure and ground state.", "The gap in r²SCAN is typically 20 to 30% too narrow, by our tests."], "caution": "Some of these results are doubtful; see the notes after them.", "values": {"host_band_gap_eV": 4.89, "stable_charges": [0, -1], "further_charges_may_be_stable": true, "transition_levels": [{"charges": "0/-1", "above_valence_band_eV": 1.23, "below_conduction_band_eV": 3.67, "kind": "hole localised at the defect"}], "formation_energy_with_fermi_level_at_valence_band_top_eV": {"+1": null, "0": 0.84, "-1": 2.07}, "formation_energy_with_fermi_level_in_mid_gap_eV": -0.38, "growth_for_these_energies": {"favours_the_defect": "most", "chemical_potentials_from_elements_at_0_K_eV": {"Mg": -4.85, "In": -3.17}, "in_equilibrium_with": ["the phases into which the crystal would decompose, in its place", "O₂ gas at 1000 K and 1 bar", "solid LiInO₂ from the Materials Project", "solid Li₂O from the Materials Project", "solid MgO from the Materials Project"]}, "unpaired_electrons": {"0": 1, "-1": 0}, "capture_of_a_carrier": {"charge_before": 0, "captures": "electron", "zero_phonon_line_eV": 3.67, "relaxation_energy_eV": 1.32, "mean_phonon_energy_meV": 68, "huang_rhys_factor": 19.5, "classical_barrier_to_nonradiative_capture_eV": 1.03, "emission_peak_if_radiative_eV": 2.34, "emission_width_at_300_K_eV": 0.76}}, "structure": {"cell": {"a": 5.172, "b": 9.079, "c": 5.083, "beta": 109.05}, "sites": [["Li", "2a", 0, 0, 0], ["Li", "2a", 0, 0.2927, 0], ["Li", "2a", 0, 0.6666, 0], ["Li", "2b", 0, 0.819, 0.5], ["In", "2b", 0, 0.4836, 0.5], ["As", "2b", 0, 0.152, 0.5], ["O", "4c", 0.218, 0.0094, 0.729], ["O", "4c", 0.2222, 0.1524, 0.2791], ["O", "4c", 0.2166, 0.2977, 0.7289]], "relaxed_in": "r²SCAN", "starting_structure": "a calculated one from the Open Quantum Materials Database"}, "ground_state": {"method": "r²SCAN", "program": "our DFT code", "energy_above_hull_meV_per_atom": 89, "magnetic_order": "none"}, "notes_on_the_results": {"notes": ["Aligned by the mean electrostatic potential, HSE06's valence-band top lies 0.82 eV below r²SCAN's, and its conduction-band bottom 0.29 eV above r²SCAN's, whose gap is 3.78 eV with the supercell's settings. Unless it is said below, a deep level stays put while those edges move, so its depth changes by that edge's shift.", "The formation energies and levels are from single points in our DFT code with r²SCAN, at the same k-point, on the structures that VASP relaxed: the perfect cell's and the defect's at charges of +1, 0 and −1, and also as the trapped hole distorts it. The elements' energies are our DFT code's too, as the chemical potentials are. The structures, the spins, the orbitals that decide which states count and the relaxation that follows a capture are VASP's. So are r²SCAN's own gap and band edges above, and the energy by which the perfect crystal traps a carrier, which therefore compares only roughly with the energies here.", "At the level (0/−1) the hole is localised on a single O (one with 1 As, 4 Li and 1 Mg neighbours). Its energy is taken from the orbital that it empties, in the distorted cell with that orbital filled, since r²SCAN would spread it out, and moves with the valence-band top from r²SCAN to HSE06. It isn't known whether the defect can turn positive, since no starting structure put a second hole into the first one's distortion.", "At a charge of −1, it has 6 O at 2.09 Å, where In had 6 O at 2.15 Å. At a charge of 0 the defect has the localised hole. 70% of its orbital is on one O, with 14% on another O nearby. The first O's bond to As, of 1.83 Å, lengthens by 0.07 Å, its 4 bonds to Li, of 2.06 to 2.42 Å, lengthen by between 0.09 and 0.24 Å, and its bond to Mg, of 2.10 Å, lengthens by 0.07 Å.", "At a charge of +1 it or the atoms near it can rearrange, but the best such structure that was found didn't come out stable: it has 6 O at 1.96 to 2.09 Å, where In had 6 O at 2.15 Å, and lies 0.3 Å off the site, and two O have formed a bond of 1.58 Å.", "These energies put the crystal 89 meV per atom above its competing phases of other formulas, so it is taken as level with them, which narrows the chemical potentials' range or fixes them.", "At a charge of 0 the defect can capture an electron from the conduction-band bottom, which frees 3.67 eV. The atoms then move, by 1.6 amu^½ Å in mass-weighted distance, and give 1.32 eV to phonons, so the emission peaks at 2.34 eV. Of that relaxation, 0.45 eV is the correction for the cell's size, mostly for the ions' polarisation beyond it. The motion and its forces are only those within the cell. By the forces that set off that motion, the phonons' mean energy is 68 meV, and so the Huang–Rhys factor is 20. That makes the band 0.71 eV wide at half its height in the cold, and 0.76 eV at 300 K. The two states' parabolas cross 1.0 eV up, which is the classical barrier to capture without light. Any error in HSE06's gap passes into these energies. Stiff modes rule the phonons' mean energy, so the Huang–Rhys factor is a lower bound. The electron is taken from its band's edge, though by this method it first traps itself in this crystal, by 0.70 eV, which would lower the zero-phonon line by as much. In our tests in GaN, this method's emission peaks were 0.15 to 0.9 eV too low.", "By this method a hole also traps itself in the perfect crystal, by 0.71 eV, so no more than the rest of its depth binds it to the defect.", "O₂ is taken as no richer than at 1000 K and 1 bar, and all else is at 0 K. With the Fermi level less than 2.83 eV below the conduction-band bottom its energy is below zero, so it would form until it had pushed the Fermi level back. No growth is in equilibrium with so unstable a crystal. Its own atoms' chemical potentials are on average 0.09 eV higher than those that are used, and one element's may be many times that, which would shift the formation energies, but not the levels.", "Only the nearest neighbours are listed, so longer bonds may be left out. HSE06 often makes so wide a gap too narrow, by a few tenths of an eV or, in the widest, by over 2 eV, so levels may lie further from one edge or both than is given, and one just inside the true gap may be missed. The edges' error also passes into the formation energies of charged states, and of those with a shallow or localised carrier.", "With two or more holes, this defect may have a lower structure than the search found, since two O atoms can then bond, and not every pair was tried. So the values that this is likeliest to change aren't given, and the others are for the structures that were found."]}, "run_times": {"this_property": ["Our DFT code, r²SCAN single point (12 atoms, 100 k-points): 17 s on 4 vCPUs (Intel Xeon).", "Our DFT code, HSE06 single point with band energies (12 atoms, 48 k-points, bands at 1 k-point): 2.2 min on 16 vCPUs (Intel Xeon).", "Our DFT code, r²SCAN single point with band energies (12 atoms, 192 k-points, bands at 4 k-points): 28 s on 4 vCPUs (Intel Xeon).", "Our DFT code, r²SCAN DFPT Γ-point phonons, permittivity and Born charges with their ground state (12 atoms, 100 k-points, further k-points of its own for the field's response): 37 s on 16 vCPUs (Intel Xeon).", "pydefect, finite-size charge corrections, 17 runs: 1 to 4 s each on 4 vCPUs, summing to 35 s.", "Our DFT code, r²SCAN single point, 5 runs (96 atoms, 1 k-point): from 51 s (charged cell) to 2.1 min (spin-polarised) on 4 vCPUs (Intel Xeon), summing to 5.9 min.", "Our DFT code, r²SCAN single point with band energies (12 atoms, 192 k-points, bands at 18 k-points): 37 s on 4 vCPUs (Intel Xeon).", "Its runs, timed or not, include those on the perfect crystal, and any on an element, but not those behind its hull of competing phases."]}}